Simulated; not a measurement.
{"material": "amorphous Al₀.₅Si₀.₅N₁.₁₇ on monolayer MoTe₂", "family": "amorphous insulators on monolayer channels", "design": {"channel": "MoTe2", "host": "Al", "guest": "Si", "share": 0.5, "nitrogen": 1}, "what": "one cell of amorphous Al₀.₅Si₀.₅N₁.₁₇", "formula": "Al30N70Si30", "method": "Quenched from the melt with the learned potential PET-MAD, which also gave the vibrations, and relaxed with its cell in r²SCAN (our DFT code). The gap with vibrations is from one snapshot, so its difference from the gap at rest is noisy. A gap is at Γ. It passes over one filled level for every 20 anions, and up to as many empty ones that are spread over fewer than ten atoms. The optical permittivity is from r²SCAN in VASP.", "check_against_measurements": {"summary": "This method failed its check, against 20 barriers for holes by photoemission on MoS₂ and WS₂ of one or more layers. A change of insulator was 1.31 eV off (root mean square), where 0.5 was allowed and predicting no change gives 1.28. The values were 1.0 eV off, and the worst, one each of TiO₂ and ZnO, 2.5 eV. Three changes of channel on silica were 0.95 eV off, against 0.57. Six conduction edges by internal photoemission were from 0.4 eV too low to 1.4 eV too high. These figures are from before hydrogen was tethered to the anions in the melt. The channel's gap, which the barrier for electrons subtracts, is unchecked, as are the density, the permittivity and the bonds.", "properties": {}}, "caveats": ["By our own rule, a cell is partly crystallised if its cations' strongest Bragg peak is over half a perfect crystal's. Glassy ones have 0.15 to 0.4 of it, and some lie between.", "The hybrid's gaps of these glasses can miss those of real films by about 2 eV either way. Silica's is 9.9 eV against a measured 8.9 (Afanas'ev and Stesmans, 2000)."], "quench_ps": 13.8, "partly_crystallised": false, "density_g_cm3": 2.888, "optical_permittivity_zz": 4.072, "gap_ev": {"r2scan": 2.783, "hse06": 3.616, "dielectric_dependent_pbe0": 4.323, "dielectric_dependent_pbe0_with_vibrations": 4.163}, "cations": {"Al": {"anions_around": 4.033, "median_bond_angstrom": 1.904}, "Si": {"anions_around": 3.9, "median_bond_angstrom": 1.734}}, "largest_force_left_ev_angstrom": 0.015, "structure_from_learned_potential": {"lattice_angstrom": [[11.526, 0.0, 0.0], [0.0, 11.526, 0.0], [0.0, 0.0, 11.526]], "sites_fractional": [["N", 0.4827, 0.8723, 0.0714], ["N", 0.7543, 0.3171, 0.2963], ["Al", 0.2267, 0.8017, 0.609], ["N", 0.9858, 0.1411, 0.9851], ["N", 0.1134, 0.7126, 0.8902], ["Al", 0.65, 0.2448, 0.1937], ["N", 0.406, 0.1453, 0.7794], ["Si", 0.0173, 0.3957, 0.5016], ["N", 0.7608, 0.3287, 0.5641], ["Al", 0.6444, 0.7666, 0.6591], ["N", 0.6295, 0.1232, 0.6898], ["Al", 0.139, 0.4133, 0.7829], ["N", 0.5072, 0.3481, 0.6566], ["Al", 0.9778, 0.62, 0.184], ["N", 0.739, 0.2066, 0.0569], ["Al", 0.1025, 0.018, 0.0063], ["N", 0.013, 0.1148, 0.7336], ["Si", 0.6846, 0.884, 0.4772], ["Al", 0.0897, 0.0191, 0.5487], ["N", 0.1929, 0.2256, 0.3076], ["Al", 0.7832, 0.6236, 0.9971], ["Al", 0.7219, 0.0624, 0.9771], ["Al", 0.1321, 0.7311, 0.0524], ["Al", 0.352, 0.8121, 0.0076], ["N", 0.2435, 0.505, 0.882], ["N", 0.382, 0.8633, 0.5928], ["Al", 0.4827, 0.3595, 0.4805], ["N", 0.1869, 0.0388, 0.8759], ["N", 0.9255, 0.4999, 0.2681], ["Si", 0.43, 0.3537, 0.1363], ["Al", 0.1966, 0.5678, 0.4308], ["N", 0.1342, 0.1686, 0.5263], ["N", 0.5333, 0.5097, 0.4332], ["N", 0.1417, 0.8738, 0.3258], ["N", 0.7841, 0.903, 0.3531], ["N", 0.1253, 0.7082, 0.5087], ["Si", 0.5365, 0.6577, 0.885], ["N", 0.0039, 0.3351, 0.6369], ["Si", 0.1974, 0.6287, 0.801], ["Al", 0.5675, 0.7329, 0.1144], ["Si", 0.5546, 0.1456, 0.8126], ["Si", 0.8346, 0.6323, 0.7372], ["N", 0.3873, 0.2206, 0.154], ["Si", 0.8863, 0.0073, 0.3911], ["Si", 0.3223, 0.0418, 0.8347], ["Si", 0.2424, 0.1997, 0.1688], ["Al", 0.5065, 0.924, 0.2229], ["N", 0.4105, 0.8597, 0.3381], ["N", 0.7143, 0.6277, 0.6492], ["N", 0.5807, 0.7605, 0.4901], ["N", 0.622, 0.0707, 0.2464], ["N", 0.9796, 0.9323, 0.4771], ["N", 0.349, 0.2819, 0.5079], ["Si", 0.3745, 0.5299, 0.9417], ["Al", 0.3522, 0.2594, 0.6666], ["Si", 0.9142, 0.1452, 0.8464], ["N", 0.2722, 0.7574, 0.1301], ["N", 0.5733, 0.9804, 0.4578], ["N", 0.1788, 0.0615, 0.1432], ["N", 0.8704, 0.4933, 0.7628], ["Si", 0.794, 0.2657, 0.4345], ["N", 0.9492, 0.7139, 0.3392], ["Si", 0.7192, 0.9539, 0.2181], ["N", 0.6372, 0.6777, 0.9847], ["Si", 0.9854, 0.7625, 0.8268], ["Al", 0.6566, 0.5969, 0.5024], ["Si", 0.731, 0.3134, 0.9509], ["N", 0.11, 0.5848, 0.1118], ["Si", 0.3992, 0.81, 0.7346], ["Si", 0.0916, 0.9647, 0.2177], ["N", 0.9605, 0.2735, 0.1655], ["Al", 0.6067, 0.5018, 0.2791], ["N", 0.0352, 0.3939, 0.9324], ["N", 0.2935, 0.7101, 0.7243], ["N", 0.9516, 0.7159, 0.6842], ["N", 0.5834, 0.2343, 0.4434], ["N", 0.4042, 0.6736, 0.9536], ["N", 0.7844, 0.1128, 0.4329], ["N", 0.499, 0.5128, 0.8531], ["N", 0.8454, 0.2838, 0.8407], ["Si", 0.8908, 0.3623, 0.2625], ["N", 0.7416, 0.6076, 0.3631], ["Al", 0.7394, 0.0164, 0.7081], ["Al", 0.6303, 0.2457, 0.5979], ["Al", 0.7865, 0.7449, 0.2709], ["Si", 0.4673, 0.8768, 0.4745], ["N", 0.8067, 0.0488, 0.8452], ["N", 0.3769, 0.9054, 0.8558], ["N", 0.3523, 0.4727, 0.0814], ["N", 0.9544, 0.5342, 0.5109], ["N", 0.5401, 0.7717, 0.782], ["Al", 0.347, 0.6106, 0.1762], ["Si", 0.042, 0.2768, 0.0329], ["N", 0.2097, 0.2836, 0.7312], ["Al", 0.8848, 0.1323, 0.1202], ["N", 0.5649, 0.3804, 0.179], ["N", 0.9894, 0.9054, 0.8659], ["Al", 0.0383, 0.2029, 0.3032], ["N", 0.1469, 0.9274, 0.6619], ["N", 0.8557, 0.7099, 0.1186], ["N", 0.5795, 0.0482, 0.9183], ["Al", 0.5282, 0.9068, 0.9212], ["Si", 0.627, 0.1044, 0.3988], ["N", 0.9451, 0.3031, 0.4002], ["Al", 0.4647, 0.6536, 0.3719], ["N", 0.3032, 0.636, 0.3389], ["N", 0.5092, 0.6263, 0.2199], ["Si", 0.542, 0.3928, 0.7879], ["N", 0.1228, 0.55, 0.6985], ["Si", 0.8895, 0.5823, 0.385], ["Si", 0.2206, 0.2717, 0.4438], ["Si", 0.0348, 0.6239, 0.607], ["Al", 0.1714, 0.4581, 0.0334], ["Si", 0.0958, 0.223, 0.6615], ["Si", 0.8975, 0.4255, 0.8883], ["N", 0.156, 0.4162, 0.4537], ["Al", 0.9005, 0.8536, 0.0366], ["N", 0.804, 0.98, 0.0961], ["N", 0.7334, 0.8903, 0.6158], ["Al", 0.8554, 0.3584, 0.6831], ["Al", 0.2733, 0.7953, 0.2868], ["N", 0.8543, 0.7012, 0.8753], ["N", 0.0503, 0.8812, 0.0944], ["N", 0.6475, 0.8264, 0.2151], ["Si", 0.0829, 0.9838, 0.781], ["N", 0.5996, 0.29, 0.8727], ["N", 0.7863, 0.4511, 0.9856], ["N", 0.1786, 0.2974, 0.072], ["N", 0.9693, 0.0553, 0.27], ["Si", 0.0412, 0.8068, 0.4137]]}, "structure_after_r2scan": {"lattice_angstrom": [[12.091, -0.042, -0.043], [-0.042, 11.197, -0.143], [-0.043, -0.143, 11.181]], "sites_fractional": [["N", 0.486, 0.8747, 0.0765], ["N", 0.7555, 0.3217, 0.2871], ["Al", 0.2334, 0.8094, 0.606], ["N", 0.9832, 0.1359, 0.9782], ["N", 0.113, 0.7142, 0.8966], ["Al", 0.6564, 0.236, 0.1846], ["N", 0.4134, 0.1503, 0.7787], ["Si", 0.02, 0.4022, 0.497], ["N", 0.7552, 0.3619, 0.5565], ["Al", 0.6298, 0.7505, 0.6531], ["N", 0.6373, 0.128, 0.6812], ["Al", 0.1348, 0.4126, 0.784], ["N", 0.5083, 0.3478, 0.6529], ["Al", 0.9729, 0.6263, 0.1896], ["N", 0.7464, 0.1993, 0.0493], ["Al", 0.0918, 0.0033, 0.9848], ["N", 0.0176, 0.1222, 0.725], ["Si", 0.6755, 0.874, 0.4756], ["Al", 0.1135, 0.0142, 0.5002], ["N", 0.1876, 0.227, 0.2949], ["Al", 0.7757, 0.6194, 0.0024], ["Al", 0.731, 0.0503, 0.9653], ["Al", 0.1333, 0.7297, 0.0619], ["Al", 0.354, 0.8177, 0.0201], ["N", 0.2394, 0.5085, 0.8896], ["N", 0.3843, 0.8689, 0.5974], ["Al", 0.4795, 0.3507, 0.4784], ["N", 0.1943, 0.0543, 0.8683], ["N", 0.9226, 0.5033, 0.2711], ["Si", 0.421, 0.3353, 0.1309], ["Al", 0.2008, 0.5775, 0.433], ["N", 0.1261, 0.1763, 0.5039], ["N", 0.5473, 0.4955, 0.4369], ["N", 0.1426, 0.8929, 0.3425], ["N", 0.7809, 0.9022, 0.357], ["N", 0.1244, 0.713, 0.5126], ["Si", 0.5287, 0.6505, 0.8899], ["N", 0.0034, 0.34, 0.6336], ["Si", 0.1961, 0.6329, 0.8053], ["Al", 0.5631, 0.7284, 0.1181], ["Si", 0.5594, 0.1437, 0.8044], ["Si", 0.8367, 0.6455, 0.7466], ["N", 0.3703, 0.2007, 0.1347], ["Si", 0.8831, 0.0068, 0.3981], ["Si", 0.3251, 0.0502, 0.8375], ["Si", 0.2314, 0.1904, 0.1542], ["Al", 0.5099, 0.9362, 0.2289], ["N", 0.4048, 0.8947, 0.3396], ["N", 0.7128, 0.6179, 0.6676], ["N", 0.5628, 0.763, 0.4895], ["N", 0.6286, 0.0716, 0.2432], ["N", 0.9767, 0.9373, 0.4837], ["N", 0.3446, 0.2847, 0.4984], ["Si", 0.3666, 0.5271, 0.951], ["Al", 0.3484, 0.2599, 0.6631], ["Si", 0.9187, 0.1379, 0.8352], ["N", 0.271, 0.759, 0.1399], ["N", 0.5791, 0.9831, 0.4592], ["N", 0.1647, 0.0502, 0.1302], ["N", 0.8791, 0.5056, 0.7707], ["Si", 0.7964, 0.2753, 0.4289], ["N", 0.9548, 0.719, 0.3406], ["Si", 0.7182, 0.9484, 0.2174], ["N", 0.6346, 0.6697, 0.9842], ["Si", 0.9946, 0.7749, 0.8337], ["Al", 0.6904, 0.5294, 0.5202], ["Si", 0.7384, 0.3083, 0.9429], ["N", 0.1018, 0.5849, 0.1225], ["Si", 0.3967, 0.8109, 0.7386], ["Si", 0.0807, 0.9626, 0.2144], ["N", 0.9616, 0.2726, 0.1622], ["Al", 0.59, 0.4825, 0.2736], ["N", 0.0337, 0.394, 0.9296], ["N", 0.2893, 0.7146, 0.7273], ["N", 0.9524, 0.723, 0.6915], ["N", 0.5861, 0.2377, 0.4402], ["N", 0.4068, 0.6726, 0.9686], ["N", 0.7841, 0.12, 0.4382], ["N", 0.4825, 0.5041, 0.8587], ["N", 0.8483, 0.2828, 0.8318], ["Si", 0.8894, 0.3642, 0.2558], ["N", 0.7532, 0.6132, 0.393], ["Al", 0.7326, 0.009, 0.7052], ["Al", 0.6338, 0.2579, 0.5958], ["Al", 0.7726, 0.7369, 0.2827], ["Si", 0.4665, 0.8885, 0.4767], ["N", 0.8164, 0.0381, 0.8339], ["N", 0.3765, 0.9108, 0.865], ["N", 0.349, 0.4661, 0.0929], ["N", 0.9572, 0.5393, 0.5172], ["N", 0.5297, 0.7653, 0.7839], ["Al", 0.3552, 0.6129, 0.1902], ["Si", 0.0402, 0.2728, 0.0282], ["N", 0.2076, 0.2856, 0.7173], ["Al", 0.8876, 0.1256, 0.1158], ["N", 0.5528, 0.3561, 0.1729], ["N", 0.0209, 0.9209, 0.8519], ["Al", 0.0378, 0.2053, 0.3076], ["N", 0.1655, 0.9489, 0.6357], ["N", 0.8387, 0.6969, 0.135], ["N", 0.5947, 0.0365, 0.9006], ["Al", 0.524, 0.9033, 0.9209], ["Si", 0.6345, 0.1059, 0.4007], ["N", 0.9396, 0.3072, 0.3987], ["Al", 0.4817, 0.6441, 0.3939], ["N", 0.3184, 0.6468, 0.3585], ["N", 0.5095, 0.6196, 0.2285], ["Si", 0.54, 0.3898, 0.7903], ["N", 0.1226, 0.5528, 0.7003], ["Si", 0.8933, 0.59, 0.3922], ["Si", 0.2186, 0.2786, 0.434], ["Si", 0.0362, 0.6296, 0.6134], ["Al", 0.1645, 0.4592, 0.0387], ["Si", 0.093, 0.2252, 0.6484], ["Si", 0.9011, 0.426, 0.8916], ["N", 0.1528, 0.4229, 0.4479], ["Al", 0.8843, 0.8287, 0.0495], ["N", 0.8017, 0.9699, 0.0946], ["N", 0.7237, 0.8741, 0.6168], ["Al", 0.8617, 0.3704, 0.679], ["Al", 0.2785, 0.8136, 0.2981], ["N", 0.8632, 0.7249, 0.8958], ["N", 0.0342, 0.8638, 0.0992], ["N", 0.6424, 0.8221, 0.2234], ["Si", 0.1007, 0.0002, 0.7588], ["N", 0.6081, 0.2902, 0.8711], ["N", 0.7913, 0.4486, 0.9883], ["N", 0.1722, 0.2938, 0.062], ["N", 0.9644, 0.0546, 0.2712], ["Si", 0.0388, 0.8108, 0.4209]]}, "run_times": ["r²SCAN and HSE06 on the channel in our DFT code, 2 runs (3 to 12 atoms): 17 to 235 s each on 16 vCPUs (AMD EPYC, Intel Xeon).", "melt, quench and vibrations of the glass with PET-MAD, 6 runs (130 atoms): 1,259 to 3,785 s each on 4 vCPUs (AMD EPYC, Intel Xeon).", "r²SCAN relaxation of the glass in our DFT code, 5 runs (130 atoms): 117 to 394 s each on 16 vCPUs (AMD EPYC, Intel Xeon).", "levels of the glass in our DFT code, once with HSE06 and twice with dielectric-dependent PBE0, 5 runs (130 atoms): 137 to 277 s each on 16 vCPUs (AMD EPYC, Intel Xeon).", "r²SCAN relaxation of the glass in our DFT code, with no result: 255 s on 16 vCPUs (Intel Xeon).", "melt and quench of the film with PET-MAD, 16 runs (197 atoms): 2,802 to 4,890 s each on 4 vCPUs (AMD EPYC).", "relaxation of the sheet on the film with PET-MAD and D3, 16 runs (233 atoms): 451 to 1,094 s each on 4 vCPUs (AMD EPYC).", "r²SCAN+rVV10 relaxation of the stack in our DFT code, 16 runs (233 atoms): 116 to 344 s each on 16 vCPUs (AMD EPYC, Intel Xeon)."]}